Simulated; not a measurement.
{"formula": "ScMnCoB2", "space_group": "I-4m2", "property": "relaxed structure and formation energy", "method": {"name": "r²SCAN", "program": "dft", "known_error": "On magnetic metals in our tests, it missed measured formation enthalpies by 0.08 eV per atom and volumes by 2% on average. Its competing phases and elements may have used any of our builds. Put on one zero, their energies agreed within 0.13 meV per atom in nine of ten, but about one magnetic run in fifty ended in another state."}, "notes": ["A learned potential took the relaxation's first steps, and DFT finished it. No distortion of lower symmetry was looked for, except any that an order of spins or orbitals brings, so the crystal may be unstable against one.", "The hull is built from a list of measured and predicted phases of these elements, in the same method. Most of those were relaxed by a learned potential and then loosely by DFT, which in a few left the potential's cell as it was.", "In our tests the cohesive energies of 22 transition metals missed by 0.4 eV per atom on average, and a compound carries its elements' errors in proportion.", "The states at the Fermi level are averaged over about 0.1 eV.", "Our list of phases has no other structure of this formula, so none was compared.", "r²SCAN puts the magnetic metals Cr, Fe and Co too low in energy beside many of their compounds, so one that has been made can seem unstable, most of all where that element is among its competing phases. In our tests, the formation energies of CoSb, Co₂P, Zr₂Co, HfCo₂, FeGe, FeSi and Cr₃Si lay about 0.1 to 0.2 eV per atom above measured ones, but those of Pt's alloys with Cr or Fe (CrPt₃, FePt, FePt₃ and Fe₃Pt) lay about as far below.", "r²SCAN can give a metal moments that are too large, or that the real one lacks, and can choose the wrong order."], "values": {"formation_energy_eV_per_atom": -0.526, "energy_above_hull_meV_per_atom": 91, "cohesive_energy_eV_per_atom": 5.4, "band_gap_eV": 0.0, "states_at_fermi_level_per_eV_per_atom": 0.42, "unenhanced_sommerfeld_coefficient_mJ_per_K2_per_mol_of_atoms": 1.0, "density_g_per_cm3": 5.68, "volume_Å3_per_atom": 10.55, "magnetic_order": "antiferromagnetic", "kind_of_order_is_decided_in_this_method": true, "net_moment_μB_per_formula_unit": 0.0, "dimensions_of_bonding": 3, "is_polar": false, "nearest_neighbours_Å": {"B–B": 1.83, "Co–B": 2.17, "Mn–B": 2.17, "Sc–B": 2.58}, "neighbours": {"Sc": "8 B at 2.58 Å, 4 Mn at 2.83 Å, 4 Co at 2.83 Å and 4 Sc at 3.42 Å", "Mn": "4 B at 2.17 Å, 4 Co at 2.42 Å and 4 Sc at 2.83 Å [MnB₄ tetrahedron, angles 104 to 112°]", "Co": "4 B at 2.17 Å, 4 Mn at 2.42 Å and 4 Sc at 2.83 Å [CoB₄ tetrahedron, angles 104 to 112°]", "B": "1 B at 1.83 Å, 2 Mn at 2.17 Å, 2 Co at 2.17 Å and 4 Sc at 2.58 Å"}, "shortest_distances_of_other_pairs_Å": {"Mn–Mn": 3.42, "Co–Co": 3.42}, "lowest_mixture_of_other_formulas": [{"formula": "ScB2", "space_group": "P6/mmm", "share_of_atoms": 0.6, "formation_energy_eV_per_atom": -0.903, "structure_is_from": "the Materials Project"}, {"formula": "MnCo2", "space_group": "Cmmm", "share_of_atoms": 0.2, "formation_energy_eV_per_atom": -0.151, "structure_is_from": "our own calculations"}, {"formula": "Mn2Co", "space_group": "I4/mmm", "share_of_atoms": 0.2, "formation_energy_eV_per_atom": -0.227, "structure_is_from": "our own calculations"}], "energy_above_that_mixture_meV_per_atom": 91}, "structure": {"cell": {"a": 3.416, "c": 9.039}, "sites": [["Sc", "2a", 0, 0, 0], ["Mn", "2c", 0, 0.5, 0.25], ["Co", "2d", 0, 0.5, 0.75], ["B", "4e", 0, 0, 0.3987]], "relaxed_in": "r²SCAN", "before_relaxation": {"source": "a calculated one from the Alexandria database", "space_group": "I-4m2", "cell": {"a": 3.432, "c": 8.892}, "sites": [["Sc", "2a", 0, 0, 0], ["Mn", "2c", 0, 0.5, 0.25], ["Co", "2d", 0, 0.5, 0.75], ["B", "4e", 0, 0, 0.3941]]}}, "notes_on_the_results": {"notes": ["The formation energy is relative to hcp Sc (ferromagnetic in r²SCAN, unlike the real metal; the moments lower that metal by about 40 meV per Sc atom), antiferromagnetic δ-Mn (lower in r²SCAN than its usual form), ferromagnetic fcc Co (lower in r²SCAN than its usual form) and α-rhombohedral B."]}, "run_times": {"relaxation_and_ground_state": ["The learned potential PET-OMat, first guess at the structure, which DFT may not use (5 atoms): 8 s on 4 vCPUs (AMD EPYC).", "r²SCAN single point, 16 runs: from 6 s (5 atoms, 864 k-points, light settings) to 30 s (10 atoms, 800 k-points, spin-polarised) on 4 vCPUs (AMD EPYC), summing to 4.5 min.", "r²SCAN single point, 4 runs (spin-polarised, light settings): from 16 s (20 atoms, 256 k-points) to 27 s (10 atoms, 512 k-points) on 16 vCPUs, summing to 83 s.", "r²SCAN relaxation (5 atoms, 864 k-points, spin-polarised, 6 steps): 21 s on 4 vCPUs (AMD EPYC).", "r²SCAN relaxation, 2 runs (10 atoms, spin-polarised): 13 s (384 k-points, 7 steps) and 15 s (360 k-points, 6 steps) on 16 vCPUs (AMD EPYC).", "r²SCAN single point with band energies (10 atoms, 800 k-points, bands at 205 k-points, spin-polarised): 20 s on 16 vCPUs (AMD EPYC).", "Together these used 55 vCPU-minutes."]}}